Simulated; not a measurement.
{"formula": "CeFe4P12", "space_group": "Im-3", "property": "Seebeck coefficient against doping and temperature", "of": {"carriers": "holes"}, "method": {"name": "Boltzmann equation at a constant relaxation time, on HSE06's bands with spin–orbit coupling, as our own script fitted them to its levels and r²SCAN's", "program": "The DFT code and BoltzTraP2 26.3.1", "known_error": "In our tests on 16 doped crystals with gaps under 1 eV in r²SCAN, it missed 66 measured coefficients by 20 μV/K in the median, and nine in ten by under 70."}, "notes": ["BoltzTraP2 interpolated the bands from 111 k-points that symmetry leaves distinct, and misses further points near the edges by about 2 meV.", "Each mass is that of one parabolic band with as many holes and the same conductivity or Seebeck coefficient. Those are of the holes alone, and count the undoped crystal's own among them.", "While one sign of carrier conducts, the coefficient depends on how the relaxation time changes with energy, and not on its length. The second set of values has scattering in proportion to the density of states, which in doped crystals missed measurements by more, nearly always falling short, and sometimes had the wrong sign.", "Doping only moves the Fermi level in the static crystal's bands, which is crude at 10²¹ per cm³. Phonon drag and polarons are left out, and whether the crystal can be so doped or so heated isn't calculated.", "The remaining notes are on the crystal's structure and ground state.", "r²SCAN leaves the 4f electron of trivalent Ce at the Fermi level, which can make an insulator a metal. A partly filled 4f shell has several states in r²SCAN, and a calculation can end in one that is up to 0.1 eV per atom above the lowest."], "caution": "Some of these results are doubtful; see the notes after them.", "values": {"seebeck_coefficient_microvolt_per_K": null}, "structure": {"cell": {"a": 7.761}, "sites": [["Ce", "2a", 0, 0, 0], ["Fe", "8c", 0.25, 0.25, 0.25], ["P", "24g", 0, 0.151, 0.3513]], "relaxed_in": "r²SCAN", "starting_structure": "a calculated one from the Materials Project"}, "ground_state": {"method": "r²SCAN", "program": "dft", "energy_above_hull_meV_per_atom": 0, "magnetic_order": "none"}, "notes_on_the_results": {"notes": ["The fit to HSE06's levels misses by more than our check allows. So the figures are only a guide, and aren't counted as this crystal's values.", "The bands are r²SCAN's, corrected by a fit to HSE06's own levels at 53 k-points. Near the edges the fit misses a point that is left out of it by about 44 meV, on average.", "The bands have a gap of 1.08 eV, against a gap of 0.50 eV in r²SCAN with spin–orbit coupling. HSE06 places f bands only roughly, so these results would be unreliable if the narrow f bands of Ce lay near a band edge, which this calculation doesn't tell.", "Within 0.3 eV of their top, the valence bands have maxima at Γ (one valley) and at Γ (one valley, 0.03 eV lower). Near the conduction band's bottom the fit misses one of HSE06's own levels by 168 meV.", "The undoped crystal's own electrons and holes change the coefficient by 10 μV/K or more up to 10¹⁸ per cm³ at 900 K, and the second set's often at heavier doping and lower temperature too. Those values hang on the gap, and on giving electrons and holes the same relaxation time.", "The undoped values hang on the gap, and the coefficient above all on the assumption that electrons and holes have the same relaxation time. At 600 K they hold only for a perfect crystal, since a real one's defects can outnumber so few carriers. At 600 K the coefficient can be tens of μV/K off, since the sums count no state over 18 kT from the Fermi level. At 300 K the gap is too wide for the sums to give them.", "The highest power factor is sought among the dopings of 10¹⁷ to 10²¹ per cm³ that give the coefficient the carriers' own sign, and leave the Fermi level within 0.5 eV of the gap. At 300 and 600 K it is still rising at one of those limits. At 300 K its coefficient is under 100 μV/K in size, so the carriers' own conduction of heat would leave a poor thermoelectric.", "The remaining notes are on the crystal's structure and ground state.", "At its size, the gap in r²SCAN is typically 20 to 40% too narrow, by our tests, and can be under half the real one."]}, "run_times": {"this_property": ["r²SCAN+SOC single point with band energies, 5 runs (17 atoms, 5×5×5 k-mesh): from 11 s (bands at 4 k-points) to 44 s (bands at 43 k-points) on 16 vCPUs, summing to 1.8 min.", "Gaussian-process model of a hybrid's correction to the bands, 5 runs: 1 to 4 s each on 4 vCPUs (AMD EPYC), summing to 12 s.", "HSE06+SOC single point with band energies, 5 runs (17 atoms, 3×3×3 k-mesh, light settings): from 6.7 min (bands at 7 k-points) to 16 min (bands at 9 k-points) on 16 vCPUs, summing to 57 min.", "BoltzTraP2, band interpolation and Boltzmann transport (17 atoms, 18 bands, 111 irreducible k-points): 11 s on 4 vCPUs (AMD EPYC).", "BoltzTraP2, band interpolation and search for valleys (17 atoms, 18 bands, 111 irreducible k-points): 4 s on 4 vCPUs (AMD EPYC).", "Together these used 16 vCPU-hours."]}}